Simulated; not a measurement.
{"formula": "Ba6NiAg2", "space_group": "P2_1/c", "property": "relaxed structure and formation energy", "method": {"name": "r²SCAN", "program": "dft", "known_error": "On alloys and other crystals with few anions or none in our tests, it missed measured formation enthalpies by 0.05 eV per atom and volumes by 1.5% on average. Its competing phases and elements may have used any of our builds. Put on one zero, their energies agreed within 0.13 meV per atom in nine of ten, but about one magnetic run in fifty ended in another state."}, "notes": ["A learned potential took the relaxation's first steps, and DFT finished it. No distortion of lower symmetry was looked for, except any that an order of spins or orbitals brings, so the crystal may be unstable against one.", "The hull is built from a list of measured and predicted phases of these elements, in the same method. Most of those were relaxed by a learned potential and then loosely by DFT, which in a few left the potential's cell as it was.", "In our tests the cohesive energies of 22 transition metals missed by 0.4 eV per atom on average, and a compound carries its elements' errors in proportion.", "The states at the Fermi level are averaged over about 0.1 eV.", "A label such as Ba1 counts that element's sites, in the structure's order.", "The formation energy is relative to bcc Ba, ferromagnetic fcc Ni and fcc Ag.", "Our list of phases has no other structure of this formula, so none was compared.", "r²SCAN can give a metal moments that are too large, or that the real one lacks, and can choose the wrong order."], "caution": "Some of these results are doubtful; see the notes after them.", "values": {"formation_energy_eV_per_atom": -0.095, "energy_above_hull_meV_per_atom": 27, "cohesive_energy_eV_per_atom": 2.61, "band_gap_eV": 0.0, "states_at_fermi_level_per_eV_per_atom": 0.75, "unenhanced_sommerfeld_coefficient_mJ_per_K2_per_mol_of_atoms": 1.78, "density_g_per_cm3": 4.57, "volume_Å3_per_atom": 44.3, "magnetic_order": "ferromagnetic", "kind_of_order_is_decided_in_this_method": false, "net_moment_μB_per_formula_unit": 0.64, "dimensions_of_bonding": 3, "is_polar": false, "nearest_neighbours_Å": {"Ba–Ni": 3.01, "Ba–Ag": 3.42}, "neighbours": {"Ba1": "1 Ni at 3.02 Å and 2 Ag at 3.42 and 3.52 Å", "Ba2": "1 Ni at 3.12 Å and 3 Ag (1 at 3.52, 1 at 3.57 and 1 at 4.08 Å)", "Ba3": "1 Ni at 3.01 Å and 3 Ag (1 at 3.45, 1 at 3.56 and 1 at 4.04 Å)", "Ni": "6 Ba (2 at 3.01, 2 at 3.02 and 2 at 3.12 Å) [octahedron]", "Ag": "8 Ba (6 at 3.42 to 3.57 and 2 at 4.04 to 4.08 Å)"}, "energy_above_that_mixture_meV_per_atom": 27}, "structure": {"cell": {"a": 7.872, "b": 8.796, "c": 13.85, "beta": 123.74}, "sites": [["Ba", "4e", 0.1103, 0.0347, 0.2456], ["Ba", "4e", 0.2295, 0.6899, 0.0651], ["Ba", "4e", 0.3823, 0.1677, 0.0628], ["Ni", "2a", 0, 0, 0], ["Ag", "4e", 0.3, 0.1134, 0.7497]], "relaxed_in": "r²SCAN", "before_relaxation": {"source": "a calculated one from the Alexandria database", "space_group": "P2_1/c", "cell": {"a": 7.86, "b": 8.892, "c": 13.961, "beta": 123.46}, "sites": [["Ba", "4e", 0.1055, 0.0364, 0.2458], ["Ba", "4e", 0.2252, 0.6911, 0.0649], ["Ba", "4e", 0.3872, 0.1684, 0.0629], ["Ni", "2a", 0, 0, 0], ["Ag", "4e", 0.3047, 0.1151, 0.7489]]}}, "notes_on_the_results": {"notes": ["The relaxed crystal is itself among the listed phases, one from Alexandria.", "The magnetic order is undecided, since a rougher run with opposed spins, which are slight within the atomic spheres, ended near or below parallel spins and wasn't followed up."]}, "run_times": {"relaxation_and_ground_state": ["The learned potential PET-OMat, first guess at the structure, which DFT may not use (18 atoms): 10 s on 4 vCPUs (AMD EPYC).", "r²SCAN single point (18 atoms, 12 k-points, spin-polarised): 99 s on 4 vCPUs (AMD EPYC).", "r²SCAN single point, 9 runs (light settings): from 12 s (18 atoms, 54 k-points) to 3.5 min (36 atoms, 24 k-points, spin-polarised) on 16 vCPUs, summing to 17 min.", "r²SCAN relaxation, 5 runs (18 atoms): from 32 s (60 k-points, 5 steps) to 4.5 min (60 k-points, spin-polarised, 6 steps) on 16 vCPUs (AMD EPYC), summing to 9.3 min.", "r²SCAN single point with band energies (18 atoms, 120 k-points, bands at 124 k-points, spin-polarised): 3.8 min on 16 vCPUs (AMD EPYC).", "Together these used 8.0 vCPU-hours."]}}